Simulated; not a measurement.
{"material": "amorphous SiO₂/largely crystalline HfO₂ with an oxide layer of 75% Tm and 25% C", "family": "dipole layers between amorphous silica and largely crystalline hafnia", "design": {"dopant": "Tm", "codopant": "C", "share": 25}, "added_cations_1e14_per_cm2": {"C": 1.81, "Tm": 5.44}, "method": "Learned potentials made this structure. NEP89 quenched the two films, and PET-MAD relaxed them, and then, with every mass set to 25 u, melted the middle of the stack at 5000 K, held it at 3200 K for 4.5 ps, cooled it to 1400 K in 9 ps and then to 100 K, and relaxed it. r²SCAN in our DFT code at 500 eV (PAW, Γ point, dipole correction) then relaxed it for up to 12 steps, towards 0.12 eV/Å. Atoms tagged 0 stayed where the potentials put them, and those tagged 2 moved as one body. The undoped stacks' and crystalline oxides' values were calculated beforehand in our DFT code, with the same PAW files. A threshold shift is the vacuum step of a blank, which is the same stack with a layer of HfO₂, less this stack's. The learned potential is poor for open 4f shells, so it melted Lu in place of Tm, and only the DFT relaxation tells the two apart. There Tm is trivalent, with its 4f electrons held in the core, so their levels are left out of the gap. In trials with C alone, no chain of bonds joined the silica to the hafnia in 12 of 16 cells. The shift of such a cell is that of two separate faces with the oxide between them, and not of a bonded gate stack. About half of the carbon was free CO₂.", "check_against_measurements": "This method missed its check: for six elements, differences between mean shifts were 0.32 V off, where 0.25 was allowed and predicting no change gives 0.44. That supports a large change's direction, and not its size. The other quantities are unchecked. No measured shift was compared for C. No measured shift was compared for Tm.", "limits": "There is no silicon channel, gate metal or fixed charge, and the layer was put at the interface by hand. The potentials have no explicit long-range electrostatics. PET-MAD's energies favour large dipoles more than r²SCAN's do, so it probably exaggerates differences between layers. The slab's free faces can set its gap. The melt's height is fixed by an assumed volume for each oxide, which the added thickness mostly repeats.", "note": "This is one small glass. Its step scatters from glass to glass by 0.6 to 1.2 V, depending on the layer, so only the mean of many is a prediction. A state's shares are as our DFT code divides it among the atoms, and another division would give other shares.", "caution": "Some of these results are doubtful; see the notes after them.", "zero_of_the_shifts": "The blank only adds HfO₂ to HfO₂, which should shift nothing, yet its vacuum step lies 0.26 ± 0.05 V from that of the stack with no layer, for an unknown cause. So the zero of these shifts is unsure by about that much, and those from the blank were mostly more negative than the measured ones.", "threshold_shift_of_all_cells_V": {"mean": -0.318, "standard_error": 0.092, "cells": 124, "mean_from_the_stack_with_no_layer": -0.047}, "r2SCAN": {"vacuum_step_hafnia_less_silica_eV": -0.569, "slab_gap_eV": 3.983, "highest_filled_state_shares": {"O": 0.95, "Si": 0.0, "Hf": 0.05, "Tm": 0.0, "C": 0.0}, "lowest_empty_state_shares": {"O": 0.43, "Si": 0.0, "Hf": 0.56, "Tm": 0.01, "C": 0.0}, "threshold_shift_V": -0.846, "largest_force_left_eV_per_angstrom": 0.092, "dopants": {"C": {"effective_coordination_number": 2.46, "oxygen_bond_angstrom": 1.222, "share_of_its_oxygens_on_Si": 0.0, "share_of_its_oxygens_on_Hf": 0.4}, "Tm": {"effective_coordination_number": 4.98, "oxygen_bond_angstrom": 2.176, "share_of_its_oxygens_on_Si": 0.52, "share_of_its_oxygens_on_Hf": 0.52}}, "Si_O_Si_bridges": 41, "oxygens_on_one_Si": 14, "O_O_bonds": 0}, "structure_from_the_learned_potentials": {"cell_angstrom": [10.5, 10.5, 29.0], "elements": "O O O O O Si Si O Si Si Si O Si Si O O O Si O Si Si O O Si Si Si O O O O O Si O O O O O O O O Si O O O Si O O O O O O O O Si O O O Si Si O Si Si Si O Si O Si O O O O O Hf O O O Hf O Hf O O O O O O O Hf O O O Hf Hf O O O O Hf O O O O O O Hf Hf O Hf O Hf O O Hf O O Hf Hf O O Hf O Hf O Hf O Hf O Hf O O Hf O Hf O O Hf O O O O O O O Hf Hf O O O O Tm Tm O O Tm Tm Tm O C O O O Tm O O O C", "tags": "101011000000111100101101001100010011001110100001010111001011010010110110211222221212112212212221212111111112222111222112211211122212121221211211111111111111111111111", "positions_angstrom": [[1.474, 9.102, 11.336], [6.463, 9.793, 5.08], [8.99, 3.398, 12.984], [7.145, 3.904, 5.461], [6.969, 2.992, 11.527], [9.482, 0.748, 8.883], [5.062, 9.721, 5.918], [4.737, 3.018, 6.004], [2.286, 0.317, 5.998], [1.471, 7.931, 7.267], [6.609, 5.971, 8.354], [3.157, 4.156, 7.734], [3.714, 5.812, 11.015], [0.015, 7.422, 15.181], [1.493, 8.289, 8.864], [4.757, 4.536, 11.016], [5.326, 6.929, 7.979], [5.747, 4.28, 6.196], [4.402, 7.172, 10.385], [3.699, 2.698, 7.194], [1.489, 9.613, 9.804], [4.558, 1.847, 10.979], [3.79, 0.089, 5.362], [5.258, 3.145, 11.715], [8.681, 3.822, 6.029], [6.807, 9.943, 8.348], [10.437, 10.19, 9.672], [6.522, 7.819, 11.874], [4.597, 8.189, 5.809], [6.177, 4.528, 7.747], [0.676, 4.201, 8.373], [3.56, 1.633, 9.718], [8.748, 3.639, 7.649], [8.982, 10.395, 5.141], [9.359, 8.526, 15.459], [6.932, 6.141, 9.905], [1.889, 9.407, 6.71], [8.011, 6.479, 7.633], [9.078, 4.356, 10.296], [7.86, 0.519, 9.012], [2.169, 4.175, 9.02], [4.516, 2.015, 8.413], [4.042, 7.194, 17.991], [9.978, 0.842, 7.358], [9.97, 1.032, 5.742], [5.452, 10.163, 7.458], [8.366, 7.775, 5.318], [2.378, 2.758, 9.799], [2.732, 6.909, 7.015], [4.481, 9.21, 11.983], [0.962, 0.732, 5.134], [6.99, 4.544, 15.171], [2.732, 0.197, 9.625], [5.333, 8.417, 10.869], [9.45, 2.54, 5.382], [2.49, 1.681, 6.872], [7.748, 5.512, 12.221], [7.912, 9.303, 5.659], [7.638, 6.789, 11.225], [6.144, 9.182, 9.666], [9.066, 6.73, 6.373], [8.261, 4.076, 11.697], [4.341, 6.862, 6.669], [4.889, 5.607, 5.764], [6.303, 5.98, 15.41], [9.337, 5.275, 5.691], [9.723, 3.646, 8.954], [8.996, 7.573, 11.067], [0.046, 7.358, 6.703], [2.498, 5.405, 9.99], [1.169, 7.409, 16.336], [7.828, 9.237, 7.293], [9.582, 9.423, 22.38], [9.532, 5.908, 20.236], [7.689, 9.117, 18.456], [0.194, 0.673, 22.1], [6.913, 7.672, 23.471], [5.762, 2.423, 23.91], [4.322, 2.421, 22.39], [2.954, 9.414, 23.852], [6.679, 1.107, 18.718], [0.509, 5.923, 23.916], [9.205, 7.105, 17.881], [5.762, 5.926, 23.91], [3.65, 9.408, 20.125], [6.765, 9.678, 15.936], [6.914, 4.173, 23.476], [2.952, 5.917, 23.864], [1.315, 7.071, 19.031], [0.195, 4.171, 22.103], [9.579, 2.423, 22.382], [8.548, 7.667, 19.72], [2.916, 0.671, 21.905], [5.442, 4.171, 22.094], [2.953, 2.413, 23.869], [1.573, 2.592, 12.758], [9.58, 5.923, 22.379], [1.033, 4.239, 18.751], [0.51, 2.42, 23.92], [8.343, 1.857, 15.13], [4.166, 2.266, 20.25], [3.676, 1.11, 17.999], [7.064, 6.283, 19.621], [2.898, 0.771, 19.746], [7.358, 0.91, 16.645], [4.73, 5.706, 15.155], [7.851, 1.498, 13.19], [5.443, 7.669, 22.084], [4.325, 5.919, 22.389], [2.919, 7.659, 21.904], [8.201, 2.426, 23.848], [5.376, 5.654, 18.637], [9.117, 1.072, 17.775], [4.219, 5.992, 20.253], [1.662, 7.668, 23.489], [1.66, 4.168, 23.496], [8.17, 4.173, 21.891], [9.074, 4.217, 17.852], [0.347, 5.863, 17.803], [8.169, 0.677, 21.891], [6.91, 0.673, 23.473], [4.524, 4.198, 17.52], [0.052, 2.629, 18.354], [8.201, 9.423, 23.84], [8.202, 4.417, 19.719], [9.169, 2.483, 20.049], [8.379, 0.527, 19.588], [2.917, 4.16, 21.912], [0.511, 9.42, 23.917], [4.326, 9.419, 22.382], [5.026, 3.118, 13.271], [1.662, 0.669, 23.491], [6.289, 0.493, 13.537], [0.198, 7.673, 22.095], [5.091, 2.43, 18.419], [5.762, 9.423, 23.903], [8.202, 5.927, 23.843], [9.436, 9.437, 20.291], [8.172, 7.671, 21.888], [6.538, 6.43, 16.994], [6.358, 3.884, 19.278], [5.44, 0.673, 22.088], [7.824, 8.089, 16.646], [3.032, 7.534, 19.756], [3.148, 6.231, 12.443], [9.88, 5.915, 15.397], [3.839, 8.433, 14.673], [5.846, 2.119, 16.454], [9.026, 3.986, 15.218], [2.731, 8.202, 12.875], [9.848, 2.154, 9.558], [2.631, 3.106, 15.409], [3.244, 6.967, 16.073], [5.771, 9.041, 13.933], [10.026, 8.927, 12.196], [1.63, 0.421, 13.566], [1.609, 1.515, 13.167], [1.064, 1.232, 19.276], [1.854, 4.973, 16.333], [9.051, 0.186, 12.544], [4.775, 3.516, 15.272], [6.921, 7.312, 14.744], [0.652, 7.822, 13.72], [0.562, 3.141, 16.227], [1.726, 3.737, 15.989]]}, "structure_after_r2SCAN": {"cell_angstrom": [10.5, 10.5, 29.0], "elements": "O O O O O Si Si O Si Si Si O Si Si O O O Si O Si Si O O Si Si Si O O O O O Si O O O O O O O O Si O O O Si O O O O O O O O Si O O O Si Si O Si Si Si O Si O Si O O O O O Hf O O O Hf O Hf O O O O O O O Hf O O O Hf Hf O O O O Hf O O O O O O Hf Hf O Hf O Hf O O Hf O O Hf Hf O O Hf O Hf O Hf O Hf O Hf O O Hf O Hf O O Hf O O O O O O O Hf Hf O O O O Tm Tm O O Tm Tm Tm O C O O O Tm O O O C", "tags": "101011000000111100101101001100010011001110100001010111001011010010110110211222221212112212212221212111111112222111222112211211122212121221211211111111111111111111111", "positions_angstrom": [[1.413, 9.084, 11.35], [6.463, 9.793, 5.08], [9.067, 3.403, 12.885], [7.145, 3.904, 5.461], [7.062, 2.964, 11.363], [9.47, 0.76, 8.88], [5.062, 9.721, 5.918], [4.737, 3.018, 6.004], [2.286, 0.317, 5.998], [1.471, 7.931, 7.267], [6.609, 5.971, 8.354], [3.157, 4.156, 7.734], [3.777, 5.717, 10.986], [0.218, 7.261, 15.034], [1.483, 8.278, 8.863], [4.833, 4.462, 10.88], [5.326, 6.929, 7.979], [5.747, 4.28, 6.196], [4.374, 7.148, 10.385], [3.699, 2.698, 7.194], [1.434, 9.598, 9.82], [4.596, 1.782, 10.924], [3.79, 0.089, 5.362], [5.363, 3.075, 11.585], [8.681, 3.822, 6.029], [6.807, 9.943, 8.348], [10.421, 10.19, 9.612], [6.491, 7.79, 11.839], [4.597, 8.189, 5.809], [6.177, 4.528, 7.747], [0.676, 4.201, 8.373], [3.547, 1.592, 9.704], [8.748, 3.639, 7.649], [8.982, 10.395, 5.141], [9.541, 8.408, 14.994], [6.946, 6.166, 9.893], [1.889, 9.407, 6.71], [8.011, 6.479, 7.633], [9.118, 4.43, 10.259], [7.842, 0.539, 8.993], [2.168, 4.151, 9.019], [4.516, 2.015, 8.413], [4.228, 7.158, 17.756], [9.978, 0.842, 7.358], [9.97, 1.032, 5.742], [5.452, 10.163, 7.458], [8.366, 7.775, 5.318], [2.379, 2.73, 9.783], [2.732, 6.909, 7.015], [4.527, 9.281, 11.849], [0.962, 0.732, 5.134], [7.123, 4.498, 15.038], [2.704, 0.165, 9.621], [5.341, 8.394, 10.798], [9.45, 2.54, 5.382], [2.49, 1.681, 6.872], [7.706, 5.472, 12.193], [7.912, 9.303, 5.659], [7.641, 6.775, 11.234], [6.191, 9.117, 9.617], [9.066, 6.73, 6.373], [8.295, 4.079, 11.637], [4.341, 6.862, 6.669], [4.889, 5.607, 5.764], [6.455, 5.953, 15.194], [9.337, 5.275, 5.691], [9.728, 3.66, 8.946], [8.993, 7.58, 11.171], [0.046, 7.358, 6.703], [2.517, 5.369, 9.995], [1.277, 7.367, 16.254], [7.828, 9.237, 7.293], [9.775, 9.413, 22.132], [9.728, 5.91, 19.924], [7.87, 9.102, 18.148], [0.388, 0.663, 21.853], [7.106, 7.662, 23.223], [5.955, 2.413, 23.662], [4.516, 2.411, 22.143], [3.147, 9.404, 23.605], [6.854, 1.054, 18.556], [0.703, 5.913, 23.668], [9.383, 7.118, 17.616], [5.956, 5.916, 23.662], [3.891, 9.393, 19.886], [6.977, 9.629, 15.664], [7.107, 4.164, 23.228], [3.146, 5.908, 23.616], [1.515, 7.065, 18.89], [0.388, 4.161, 21.856], [9.772, 2.413, 22.135], [8.686, 7.667, 19.45], [3.11, 0.661, 21.657], [5.635, 4.161, 21.847], [3.146, 2.403, 23.621], [1.521, 2.056, 12.656], [9.774, 5.913, 22.131], [1.19, 4.18, 18.616], [0.703, 2.41, 23.672], [8.499, 1.772, 15.0], [4.345, 2.24, 20.016], [3.87, 1.071, 17.759], [7.24, 6.253, 19.391], [3.099, 0.731, 19.506], [7.525, 0.817, 16.508], [4.886, 5.684, 14.967], [8.103, 1.464, 13.045], [5.637, 7.659, 21.837], [4.518, 5.909, 22.142], [3.113, 7.649, 21.657], [8.394, 2.417, 23.6], [5.556, 5.624, 18.401], [9.292, 1.067, 17.585], [4.423, 5.975, 20.015], [1.855, 7.658, 23.242], [1.853, 4.158, 23.248], [8.363, 4.163, 21.643], [9.238, 4.163, 17.617], [0.512, 5.837, 17.728], [8.363, 0.667, 21.643], [7.104, 0.664, 23.226], [4.68, 4.15, 17.324], [0.258, 2.565, 18.161], [8.394, 9.414, 23.593], [8.382, 4.391, 19.496], [9.372, 2.47, 19.845], [8.571, 0.535, 19.407], [3.11, 4.151, 21.664], [0.704, 9.411, 23.67], [4.52, 9.409, 22.134], [5.175, 3.059, 13.141], [1.855, 0.659, 23.244], [6.543, 0.413, 13.191], [0.391, 7.664, 21.848], [5.28, 2.39, 18.217], [5.955, 9.413, 23.656], [8.395, 5.917, 23.595], [9.588, 9.416, 20.048], [8.365, 7.661, 21.641], [6.715, 6.439, 16.767], [6.558, 3.858, 19.03], [5.633, 0.663, 21.841], [8.029, 8.034, 16.349], [3.257, 7.525, 19.525], [3.278, 6.086, 12.444], [10.021, 5.811, 15.262], [3.97, 8.387, 14.492], [6.045, 2.051, 16.269], [9.149, 3.891, 15.226], [2.865, 8.123, 12.691], [9.813, 2.171, 9.562], [2.773, 3.139, 15.155], [3.361, 6.922, 15.862], [5.884, 9.038, 13.764], [10.061, 8.783, 12.472], [1.913, 0.05, 13.762], [1.714, 1.063, 13.211], [1.251, 1.151, 19.046], [1.984, 4.941, 16.194], [9.431, 0.23, 12.532], [4.947, 3.486, 15.128], [7.086, 7.264, 14.497], [0.976, 7.527, 13.626], [0.753, 3.067, 16.072], [1.88, 3.718, 15.802]]}, "notes_on_the_results": {"known_limit": "Where our DFT code holds a lanthanide's 4f shell in the core, it uses pslibrary's PAW files with an added f projector. That projector was set by agreement with VASP, so a repeat in VASP isn't wholly independent. "}, "run_times": ["melt and quench of 2 cells with the learned potential PET-MAD, 64 runs (165 atoms): 2,733 to 6,020 s each on 4 vCPUs (AMD EPYC).", "r²SCAN relaxation in our DFT code, 126 runs (165 atoms): 150 to 1,183 s each on 16 vCPUs (AMD EPYC, Intel Xeon).", "HSE06 single point in our DFT code, 4 runs (165 atoms): 540 to 1,807 s each on 16 vCPUs (AMD EPYC, Intel Xeon)."]}